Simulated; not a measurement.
{"formula": "Sc3PdS", "space_group": "Cmcm", "property": "Bader charges", "method": {"name": "r²SCAN, with Bader's analysis of the density", "program": "our DFT code", "known_error": "In our tests on over 100 crystals, our DFT code's and VASP's mean charges of an element differed by 0.01 e in the median, and by about 0.3 e at most, in perchlorates, where our DFT code's match a calculation with all the electrons."}, "notes": ["A Bader charge is not an oxidation state: in a salt it's usually smaller, and in an alloy it also counts how the atoms share the space.", "Our own script averages the atoms' charges, and gives any maximum of the density on a bond between two like atoms of a non-metal or metalloid to those atoms.", "Electrons between the atoms, as in an electride, count as an atom's unless the density has a maximum there."], "values": {"mean_charges_e": {"Sc": 1.43, "Pd": -2.58, "S": -1.73}, "mean_basin_volumes_Å3": {"Sc": 13.2, "Pd": 35.1, "S": 25.0}}, "structure": {"cell": {"a": 3.535, "b": 11.79, "c": 9.572}, "sites": [["Sc", "4c", 0, 0.0729, 0.25], ["Sc", "8f", 0, 0.354, 0.0749], ["Pd", "4c", 0, 0.7469, 0.25], ["S", "4a", 0, 0, 0]], "relaxed_in": "r²SCAN", "starting_structure": "a calculated one from the Open Quantum Materials Database"}, "ground_state": {"method": "r²SCAN", "program": "our DFT code", "energy_above_hull_meV_per_atom": 41, "magnetic_order": "none"}, "run_times": {"this_property": ["Our DFT code, r²SCAN single point with Bader charges (10 atoms, 450 k-points): 30 s on 4 vCPUs (AMD EPYC)."]}}